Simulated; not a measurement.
{"formula": "KNaFeO3", "space_group": "C2/c", "property": "magnetic ordering temperature, exchange couplings and magnons", "method": {"name": "r²SCAN linear response, with a classical Monte Carlo", "program": "The DFT code and UppASD 6.0.2"}, "notes": ["The spins are turned slightly, with all the electrons free to relax, and the energy is mapped on E = −Σ J e·e over pairs of unit vectors, so a positive J favours parallel spins.", "The magnons are from linear spin-wave theory without anisotropy.", "The response leaves out the U with which the crystal was relaxed.", "The Curie–Weiss temperature is much rougher than an ordering temperature, and can have the wrong sign where couplings compete.", "A coupling's neighbours are the number of such pairs that an atom of its first site has, on average.", "With the same couplings, quantum spins S would have mean-field and Curie–Weiss temperatures (S + 1)/S times as large as these classical ones.", "An element's sites are numbered as they come in the structure.", "The remaining notes are on the crystal's structure and ground state.", "In our tests on oxides, the gap in r²SCAN with a U missed measured ones by 0.5 eV on average, and was about as often too wide as too narrow.", "r²SCAN+U can choose the wrong magnetic order, or give one to a crystal that really has none."], "caution": "Some of these results are doubtful; see the notes after them.", "values": {"neel_temperature_K": null, "mean_field_temperature_K": 297, "curie_weiss_temperature_K": -308, "model_keeps_the_order": true, "magnon_bandwidth_meV": 39, "fastest_magnon_speed_km_per_s": 16, "slowest_magnon_speed_km_per_s": 0.55, "mean_spins_with_what_they_induce_μB": {"Fe": 3.91}, "chief_couplings": [{"pair": "Fe–Fe", "distance_Å": 2.91, "neighbours": 2, "spins": "opposed", "J_meV": -38.2}, {"pair": "Fe–Fe", "distance_Å": 5.27, "neighbours": 2, "spins": "parallel", "J_meV": -0.44}, {"pair": "Fe–Fe", "distance_Å": 5.96, "neighbours": 2, "spins": "opposed", "J_meV": -1.1}, {"pair": "Fe–Fe", "distance_Å": 5.96, "neighbours": 2, "spins": "opposed", "J_meV": 0.0}]}, "structure": {"cell": {"a": 5.597, "b": 11.121, "c": 5.267, "beta": 98.49}, "sites": [["K", "4e", 0, 0.2438, 0.25], ["Na", "4e", 0, 0.919, 0.25], ["Fe", "4e", 0, 0.5558, 0.25], ["O", "4e", 0, 0.7142, 0.25], ["O", "8f", 0.2101, 0.4605, 0.51]], "relaxed_in": "r²SCAN+U (U = 2.5 eV on Fe)", "starting_structure": "a calculated one from the Alexandria database"}, "ground_state": {"method": "r²SCAN+U", "program": "dft", "energy_above_hull_meV_per_atom": 0, "magnetic_order": "antiferromagnetic"}, "notes_on_the_results": {"notes": ["In this calculation it is an insulator. The moment on O1 (0.30 μB) counts as induced, and not as a spin. Induced moments are by Hirshfeld's partitioning.", "All of one atom's couplings add up to: Fe +76.9 meV. In such a sum each counts as positive where it favours this order. The model fades them out between 7 and 14 Å, and each sum is of the faded ones, though the chief couplings are given whole. In the model, parallel spins lie 78 meV per spin above this order, with the structure held.", "In the model this order is stable against every small turn, so no spiral, canting or other order lies lower.", "In a classical Monte Carlo (UppASD) it orders at 48 K, against 297 K in mean field. Its couplings of over a twentieth of the strongest join the spins only into chains. The Monte Carlo's figure then rests on what little holds the order together, and on the shape of the sample that was simulated, so it isn't given as a value. Whether and where the real crystal orders would also depend on quantum fluctuations and on the anisotropy, which is left out.", "The response is on a k-mesh of 135 points, with a smearing of 0.05 eV.", "For Cr, Mn, Fe and Ni, r²SCAN's couplings are usually too strong (judging by Alaei et al., arXiv:2504.15764). Classical spins order too low, which partly hides that in the temperature."]}, "run_times": {"this_property": ["r²SCAN single point (12 atoms, 96 k-points, spin-polarised, light settings): 26 s on 4 vCPUs (AMD EPYC).", "r²SCAN single point with exchange couplings (12 atoms, 135 k-points, spin-polarised): 3.3 min on 16 vCPUs (Intel Xeon).", "UppASD, classical Heisenberg Monte Carlo temperature scan with the model's ground state and spin waves (2 spins and 144 couplings per cell, supercells of some thousands of spins): 76 s on 2 vCPUs (AMD EPYC).", "Together these used 57 vCPU-minutes."]}}